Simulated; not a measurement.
{"material": "amorphous SiO₂/largely crystalline HfO₂ with an oxide layer of 75% P and 25% Ta", "family": "dipole layers between amorphous silica and largely crystalline hafnia", "design": {"dopant": "Ta", "codopant": "P", "share": 75}, "added_cations_1e14_per_cm2": {"P": 5.44, "Ta": 1.81}, "method": "Learned potentials made this structure. NEP89 quenched the two films, and PET-MAD relaxed them, and then, with every mass set to 25 u, melted the middle of the stack at 5000 K, held it at 3200 K for 4.5 ps, cooled it to 1400 K in 9 ps and then to 100 K, and relaxed it. r²SCAN at 500 eV (PAW, Γ point, dipole correction) then relaxed it for up to 12 steps, towards 0.12 eV/Å. Atoms tagged 0 stayed where the potentials put them, and those tagged 2 moved as one body. The undoped stacks' and crystalline oxides' values were calculated beforehand in the DFT code, with the same PAW files. A threshold shift is the vacuum step of a blank, which is the same stack with a layer of HfO₂, less this stack's. In trials with P alone, no chain of bonds joined the silica to the hafnia in 3 of 16 cells. The shift of such a cell is that of two separate faces with the oxide between them, and not of a bonded gate stack.", "check_against_measurements": "This method missed its check: for six elements, differences between mean shifts were 0.32 V off, where 0.25 was allowed and predicting no change gives 0.44. That supports a large change's direction, and not its size. The other quantities are unchecked.", "limits": "There is no silicon channel, gate metal or fixed charge, and the layer was put at the interface by hand. The potentials have no explicit long-range electrostatics. PET-MAD's energies favour large dipoles more than r²SCAN's do, so it probably exaggerates differences between layers. The slab's free faces can set its gap. The melt's height is fixed by an assumed volume for each oxide, which the added thickness mostly repeats.", "note": "This is one small glass. Its step scatters from glass to glass by 0.6 to 1.2 V, depending on the layer, so only the mean of many is a prediction. A state's shares are as the DFT code divides it among the atoms, and another division would give other shares.", "zero_of_the_shifts": "The blank only adds HfO₂ to HfO₂, which should shift nothing, yet its vacuum step lies 0.26 ± 0.05 V from that of the stack with no layer, for an unknown cause. So the zero of these shifts is unsure by about that much, and those from the blank were mostly more negative than the measured ones.", "r2SCAN": {"vacuum_step_hafnia_less_silica_eV": -1.313, "slab_gap_eV": 3.984, "highest_filled_state_shares": {"O": 0.95, "Si": 0.0, "Hf": 0.05, "P": 0.0, "Ta": 0.0}, "lowest_empty_state_shares": {"O": 0.38, "Si": 0.0, "Hf": 0.16, "P": 0.02, "Ta": 0.44}, "threshold_shift_V": 0.517, "largest_force_left_eV_per_angstrom": 0.077, "dopants": {"P": {"effective_coordination_number": 3.92, "oxygen_bond_angstrom": 1.538, "share_of_its_oxygens_on_Si": 0.09, "share_of_its_oxygens_on_Hf": 0.61}, "Ta": {"effective_coordination_number": 6.07, "oxygen_bond_angstrom": 2.003, "share_of_its_oxygens_on_Si": 0.0, "share_of_its_oxygens_on_Hf": 0.62}}, "Si_O_Si_bridges": 47, "oxygens_on_one_Si": 2, "O_O_bonds": 0}, "structure_from_the_learned_potentials": {"cell_angstrom": [10.5, 10.5, 30.0], "elements": "O Si O O Si O O O Si O O O Si Si O O Si O O Si Si Si O O O O O O O Si Si O O Si O Si Si O Si O O O O O O O Si O O Si O Si O Si O Si O O O Si O O O Si O O Si Si O O O O O O Hf O O Hf O Hf O Hf O O Hf O O O O O O Hf O O Hf Hf O O Hf O Hf O O O O O O Hf Hf Hf O Hf O Hf Hf O Hf O O O O Hf O O O Hf Hf O O Hf O O O Hf O O Hf O O O Hf O O O P O O P O O O P O O O O O O O O O P O O O P Ta O O P O Ta", "tags": "1110100111100111100000000110110111001101000010001111101001101001000010112221222212112121221121211111221121111122211211221122122112221211122212211111111111111111111111111111", "positions_angstrom": [[0.37, 8.73, 12.201], [9.773, 9.848, 11.84], [6.006, 6.22, 8.994], [5.727, 4.44, 7.235], [2.896, 8.077, 10.969], [9.86, 3.636, 5.836], [4.069, 10.345, 7.574], [7.777, 7.912, 10.446], [0.761, 1.88, 11.776], [6.813, 3.831, 9.577], [6.615, 7.725, 12.854], [3.89, 1.062, 5.232], [5.192, 7.603, 6.02], [6.076, 0.963, 10.825], [0.9, 5.024, 9.991], [3.253, 5.694, 8.958], [1.7, 6.145, 9.147], [2.062, 2.992, 5.584], [9.553, 6.292, 5.994], [6.739, 4.906, 8.393], [4.602, 10.347, 6.029], [10.162, 10.208, 6.461], [0.714, 2.523, 7.772], [4.682, 3.587, 5.147], [3.867, 2.398, 7.49], [8.403, 9.46, 12.585], [2.242, 1.443, 12.209], [0.279, 1.008, 5.664], [8.856, 2.21, 9.006], [8.585, 8.729, 9.285], [3.622, 2.554, 5.871], [1.729, 7.61, 9.906], [4.761, 1.272, 11.726], [7.234, 8.735, 11.735], [6.201, 0.14, 6.196], [4.479, 6.776, 8.863], [0.859, 7.296, 12.741], [0.606, 1.66, 10.18], [4.22, 1.172, 8.516], [3.133, 1.111, 9.7], [7.399, 4.626, 5.259], [4.439, 8.884, 5.322], [8.222, 4.952, 7.706], [5.248, 6.187, 5.225], [5.67, 1.188, 9.253], [1.017, 6.368, 7.701], [5.783, 4.693, 5.643], [9.318, 7.638, 8.329], [0.023, 6.025, 12.188], [0.0, 4.662, 11.301], [3.062, 9.621, 11.369], [3.31, 0.716, 11.268], [10.194, 0.813, 12.37], [8.778, 4.847, 6.16], [6.291, 9.89, 11.155], [7.301, 9.563, 6.699], [8.658, 9.953, 5.92], [0.621, 3.436, 12.168], [2.444, 7.259, 12.335], [10.303, 7.266, 7.085], [7.371, 1.884, 11.15], [10.142, 0.188, 8.016], [4.367, 7.405, 7.39], [8.06, 3.01, 10.173], [7.586, 9.566, 8.302], [0.325, 8.695, 6.431], [10.347, 1.604, 8.783], [0.586, 2.57, 6.156], [9.077, 4.074, 10.83], [6.732, 8.081, 6.297], [9.489, 9.738, 10.228], [4.285, 7.701, 10.198], [8.78, 9.412, 22.838], [5.281, 6.689, 23.037], [1.781, 8.163, 24.423], [0.752, 2.617, 20.163], [3.522, 1.767, 24.847], [0.027, 0.327, 23.317], [5.274, 4.16, 22.841], [0.027, 5.576, 23.324], [9.132, 8.554, 18.856], [5.283, 8.162, 24.428], [3.54, 5.46, 21.319], [3.52, 4.716, 19.095], [7.028, 0.325, 23.324], [3.536, 7.984, 20.467], [7.026, 1.765, 24.852], [5.044, 3.398, 15.768], [0.031, 9.458, 24.79], [1.778, 6.688, 23.035], [6.355, 5.655, 21.152], [8.239, 4.479, 18.628], [1.777, 1.439, 23.031], [10.148, 5.318, 15.399], [8.775, 2.912, 24.428], [1.814, 9.201, 20.704], [3.385, 0.017, 21.247], [1.889, 5.305, 17.318], [3.421, 3.944, 17.047], [8.978, 3.242, 17.114], [1.775, 2.911, 24.424], [7.034, 9.458, 24.8], [9.826, 7.502, 16.59], [8.413, 6.183, 19.619], [3.53, 7.019, 24.847], [8.019, 2.992, 20.017], [3.44, 2.825, 20.901], [5.005, 4.246, 20.657], [3.796, 1.208, 19.745], [3.399, 6.843, 18.462], [0.027, 1.764, 24.848], [3.528, 5.576, 23.322], [8.78, 6.689, 23.036], [5.864, 1.859, 16.892], [1.882, 4.187, 20.752], [8.777, 1.442, 23.035], [10.384, 6.824, 19.335], [0.022, 8.156, 20.909], [3.533, 9.461, 24.799], [0.032, 7.016, 24.851], [10.19, 4.944, 18.282], [9.101, 9.653, 20.554], [5.286, 9.41, 22.842], [5.278, 1.438, 23.038], [7.415, 5.981, 17.264], [8.782, 8.162, 24.425], [7.028, 5.574, 23.325], [0.216, 0.077, 21.282], [0.462, 5.552, 20.876], [3.528, 0.325, 23.321], [7.018, 4.207, 24.802], [1.784, 9.41, 22.837], [7.524, 0.635, 20.899], [5.275, 2.913, 24.427], [4.061, 2.223, 17.949], [1.834, 0.518, 19.226], [5.423, 7.588, 21.037], [8.769, 4.162, 22.844], [7.032, 7.015, 24.853], [1.775, 4.16, 22.841], [7.359, 7.646, 18.562], [0.02, 4.207, 24.798], [3.524, 4.21, 24.799], [2.01, 3.392, 15.758], [0.598, 1.531, 19.065], [1.642, 7.76, 18.93], [4.505, 5.719, 16.827], [4.955, 9.49, 17.406], [4.936, 0.119, 16.362], [5.709, 2.218, 20.293], [7.061, 8.532, 20.449], [9.895, 6.833, 15.277], [6.239, 6.208, 14.653], [7.042, 1.198, 18.477], [6.422, 3.766, 17.835], [9.808, 0.746, 19.067], [8.561, 7.094, 14.418], [6.36, 8.876, 17.322], [9.897, 2.749, 15.037], [3.876, 8.426, 17.217], [7.571, 1.655, 15.718], [8.521, 2.851, 15.646], [7.643, 4.041, 15.194], [0.567, 7.346, 14.365], [7.684, 5.418, 12.667], [7.147, 1.736, 19.9], [0.465, 4.005, 16.615], [5.396, 6.936, 19.108], [4.751, 10.132, 18.802], [7.311, 6.497, 13.56], [0.871, 2.329, 17.773], [6.16, 5.023, 16.164]]}, "structure_after_r2SCAN": {"cell_angstrom": [10.5, 10.5, 30.0], "elements": "O Si O O Si O O O Si O O O Si Si O O Si O O Si Si Si O O O O O O O Si Si O O Si O Si Si O Si O O O O O O O Si O O Si O Si O Si O Si O O O Si O O O Si O O Si Si O O O O O O Hf O O Hf O Hf O Hf O O Hf O O O O O O Hf O O Hf Hf O O Hf O Hf O O O O O O Hf Hf Hf O Hf O Hf Hf O Hf O O O O Hf O O O Hf Hf O O Hf O O O Hf O O Hf O O O Hf O O O P O O P O O O P O O O O O O O O O P O O O P Ta O O P O Ta", "tags": "1110100111100111100000000110110111001101000010001111101001101001000010112221222212112121221121211111221121111122211211221122122112221211122212211111111111111111111111111111", "positions_angstrom": [[0.301, 8.663, 12.286], [9.732, 9.786, 11.859], [6.006, 6.221, 8.993], [5.727, 4.44, 7.235], [2.856, 8.011, 11.012], [9.86, 3.636, 5.836], [4.069, 10.345, 7.574], [7.749, 7.886, 10.421], [0.747, 1.827, 11.778], [6.801, 3.814, 9.559], [6.437, 7.716, 12.755], [3.89, 1.062, 5.232], [5.192, 7.603, 6.02], [6.057, 0.956, 10.812], [0.934, 4.934, 9.939], [3.264, 5.678, 8.931], [1.707, 6.102, 9.132], [2.062, 2.992, 5.584], [9.553, 6.292, 5.994], [6.739, 4.906, 8.393], [4.602, 10.347, 6.029], [10.162, 10.208, 6.461], [0.714, 2.523, 7.772], [4.682, 3.587, 5.147], [3.867, 2.398, 7.49], [8.335, 9.407, 12.569], [2.232, 1.396, 12.205], [0.279, 1.008, 5.664], [8.835, 2.168, 8.987], [8.575, 8.714, 9.282], [3.622, 2.554, 5.871], [1.702, 7.539, 9.942], [4.748, 1.214, 11.738], [7.17, 8.71, 11.69], [6.201, 0.14, 6.196], [4.479, 6.776, 8.863], [0.761, 7.197, 12.737], [0.602, 1.64, 10.179], [4.22, 1.172, 8.516], [3.137, 1.052, 9.703], [7.399, 4.626, 5.259], [4.439, 8.884, 5.322], [8.222, 4.952, 7.706], [5.248, 6.187, 5.225], [5.664, 1.224, 9.248], [1.017, 6.368, 7.701], [5.783, 4.693, 5.643], [9.318, 7.638, 8.329], [-0.044, 5.977, 12.06], [0.007, 4.589, 11.231], [3.014, 9.562, 11.397], [3.296, 0.654, 11.271], [10.194, 0.743, 12.355], [8.778, 4.847, 6.16], [6.276, 9.877, 11.069], [7.301, 9.563, 6.699], [8.658, 9.953, 5.92], [0.621, 3.395, 12.146], [2.366, 7.197, 12.384], [10.303, 7.266, 7.085], [7.351, 1.871, 11.151], [10.142, 0.188, 8.016], [4.367, 7.405, 7.39], [8.037, 2.975, 10.146], [7.586, 9.566, 8.302], [0.325, 8.695, 6.431], [10.347, 1.604, 8.783], [0.586, 2.57, 6.156], [9.084, 4.012, 10.78], [6.732, 8.081, 6.297], [9.498, 9.683, 10.242], [4.251, 7.655, 10.23], [8.028, 8.793, 22.291], [4.528, 6.071, 22.49], [1.029, 7.545, 23.876], [-0.04, 2.022, 19.622], [2.77, 1.149, 24.3], [-0.725, -0.292, 22.77], [4.521, 3.541, 22.293], [-0.725, 4.957, 22.777], [8.348, 8.038, 18.281], [4.53, 7.544, 23.88], [2.758, 4.818, 20.768], [3.002, 4.2, 18.47], [6.276, -0.293, 22.777], [2.812, 7.397, 20.012], [6.274, 1.146, 24.305], [4.411, 2.896, 15.165], [-0.722, 8.84, 24.243], [1.026, 6.07, 22.488], [5.601, 5.064, 20.581], [7.555, 3.926, 18.098], [1.025, 0.821, 22.484], [9.657, 4.864, 14.861], [8.022, 2.293, 23.881], [1.087, 8.607, 20.159], [2.652, -0.544, 20.679], [1.227, 4.725, 16.824], [2.806, 3.412, 16.468], [8.263, 2.756, 16.516], [1.022, 2.292, 23.877], [6.281, 8.84, 24.253], [9.529, 6.775, 16.471], [7.74, 5.636, 19.066], [2.778, 6.4, 24.3], [7.253, 2.426, 19.456], [2.663, 2.249, 20.228], [4.257, 3.651, 20.084], [3.046, 0.616, 19.14], [2.726, 6.293, 17.893], [-0.726, 1.146, 24.301], [2.776, 4.957, 22.775], [8.027, 6.071, 22.489], [5.186, 1.317, 16.261], [1.084, 3.597, 20.244], [8.025, 0.824, 22.488], [9.689, 6.305, 18.666], [-0.716, 7.588, 20.287], [2.78, 8.843, 24.251], [-0.721, 6.398, 24.304], [9.528, 4.313, 17.781], [8.355, 9.076, 19.998], [4.533, 8.791, 22.295], [4.526, 0.82, 22.491], [6.763, 5.438, 16.755], [8.029, 7.544, 23.878], [6.275, 4.956, 22.778], [-0.525, -0.511, 20.74], [-0.262, 4.996, 20.297], [2.775, -0.293, 22.774], [6.266, 3.589, 24.254], [1.032, 8.792, 22.29], [6.775, 0.063, 20.315], [4.522, 2.295, 23.879], [3.404, 1.664, 17.345], [1.077, -0.056, 18.662], [4.684, 7.026, 20.536], [8.017, 3.543, 22.296], [6.28, 6.397, 24.305], [1.022, 3.542, 22.294], [6.609, 7.084, 18.071], [-0.732, 3.589, 24.25], [2.771, 3.592, 24.251], [1.356, 2.8, 15.255], [-0.167, 0.942, 18.522], [0.996, 7.224, 18.414], [3.848, 5.216, 16.18], [4.261, 8.919, 16.811], [4.282, -0.448, 15.768], [4.952, 1.625, 19.729], [6.343, 7.953, 19.961], [9.559, 6.378, 15.043], [5.855, 5.944, 14.265], [6.291, 0.658, 17.891], [5.756, 3.245, 17.195], [9.045, 0.159, 18.515], [8.23, 6.885, 14.322], [5.657, 8.287, 16.752], [9.24, 2.308, 14.467], [3.171, 7.865, 16.607], [6.909, 1.18, 15.084], [7.843, 2.388, 15.037], [6.986, 3.574, 14.556], [0.283, 7.05, 14.327], [7.475, 5.415, 12.345], [6.391, 1.166, 19.326], [-0.197, 3.419, 16.098], [4.67, 6.435, 18.574], [4.016, 9.546, 18.208], [7.019, 6.372, 13.334], [0.105, 1.733, 17.224], [5.527, 4.537, 15.578]]}, "run_times": ["melt and quench of 2 cells with the learned potential PET-MAD, 64 runs (172 atoms): 2,113 to 5,304 s each on 4 vCPUs (AMD EPYC, Intel Xeon).", "r²SCAN relaxation, 128 runs (172 atoms): 117 to 1,075 s each on 16 vCPUs (AMD EPYC, Intel Xeon).", "HSE06 single point, 4 runs (172 atoms): 440 to 732 s each on 16 vCPUs (AMD EPYC, Intel Xeon)."]}